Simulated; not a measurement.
{"formula": "La2Tc2Cl", "space_group": "P6_3/mmc", "property": "electric field gradients and quadrupole couplings", "method": {"name": "r²SCAN+rVV10", "program": "dft", "known_error": "In our tests on 74 crystals, 83 quadrupole couplings of various elements lay typically 10% from the measured ones, and within 25% four times in five, though small ones can be far off."}, "notes": ["The gradients are for atoms at rest. Vzz is the tensor's principal value of largest size. A coupling is the size of eQVzz/h, for the isotope's tabulated quadrupole moment Q (Stone, IAEA, INDC(NDS)-0833, 2021)."], "caution": "Some of these results are doubtful; see the notes after them.", "values": {"sites": {"La": {"Vzz_1e21_V_per_m2": 1.69, "asymmetry": 0.0, "isotope": "139La", "quadrupole_coupling_size_MHz": 8.41, "highest_NQR_line_MHz": 1.8}, "Tc": {"Vzz_1e21_V_per_m2": -4.06, "asymmetry": 0.0, "isotope": "99Tc", "quadrupole_coupling_size_MHz": 12.7, "highest_NQR_line_MHz": 2.11}, "Cl": {"Vzz_1e21_V_per_m2": -0.06, "asymmetry": 0.0, "Vzz_axis": "along c", "isotope": "35Cl", "quadrupole_coupling_size_MHz": 0.109, "highest_NQR_line_MHz": 0.055}}}, "structure": {"cell": {"a": 4.11, "c": 17.249}, "sites": [["La", "4e", 0, 0, 0.1221], ["Tc", "4f", "1/3", "2/3", 0.5186], ["Cl", "2c", "1/3", "2/3", 0.25]], "relaxed_in": "r²SCAN+rVV10", "starting_structure": "a guess, made by putting other elements into another crystal's structure, and relaxing or resizing it with learned potentials"}, "ground_state": {"method": "r²SCAN+rVV10", "program": "dft", "energy_above_hull_meV_per_atom": 0, "magnetic_order": "none"}, "notes_on_the_results": {"notes": ["By Löwdin's projections, Cl's p orbital along the axis of Vzz holds 1.80 electrons, and the two across it 1.83 each on average. These counts move charge from anions to cations, so they compare only between sites with like neighbours, and to about 0.03 electron. In our tests an imbalance of under 0.2 electron followed the gradient poorly.", "At La and Tc, a coarser mesh of k-points may change the gradient by up to a quarter, or by 0.04 × 10²¹ V/m² where it is small."]}, "run_times": {"this_property": ["r²SCAN+rVV10 single point with electric field gradients, 2 runs (10 atoms): 19 s (2,000 k-points) and 25 s (1,024 k-points) on 16 vCPUs (Intel Xeon).", "r²SCAN+rVV10 single point (10 atoms, 432 k-points): 38 s on 4 vCPUs (Intel Xeon).", "Together these used 14 vCPU-minutes."]}}